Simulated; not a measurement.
{"formula": "Pb2SeBr2", "space_group": "R-3m", "property": "effective masses", "method": {"name": "r²SCAN+rVV10 without spin–orbit coupling or phonons, as the bare bands' conductivity masses, averaged over each edge's carriers at 300 K", "program": "The DFT code and BoltzTraP2 26.3.1", "known_error": "Without spin–orbit coupling, masses in compounds of Tl, Pb, Bi, Po or At can be far off, and in our tests on two lead chalcogenides were about four times the measured ones or more."}, "notes": ["A carrier's mass is the harmonic mean over directions.", "The distance to the next band is the least at one k-point, among the states within 0.1 eV of the edge.", "Spin–orbit coupling on its heavy atoms can change the masses markedly.", "The remaining notes are on the crystal's structure and ground state.", "Without spin–orbit coupling, the gap in r²SCAN+rVV10 of a compound of Pb, Bi or Po can be far wider than the real one, as it is in PbTe and Bi₂Te₃.", "With spin–orbit coupling a gap in r²SCAN+rVV10 is usually too narrow, so it needn't be nearer the real one than the gap without."], "structure": {"cell": {"a": 4.362, "c": 29.621}, "sites": [["Pb", "6c", 0, 0, 0.3934], ["Se", "3a", 0, 0, 0], ["Br", "6c", 0, 0, 0.2161]], "relaxed_in": "r²SCAN+rVV10", "starting_structure": "a calculated one from the Alexandria database"}, "values": {"electron_mass_mₑ": 0.31, "electron_masses_by_direction_mₑ": {"in the ab plane": 0.23, "along c": 1.3}, "electron_density_of_states_mass_mₑ": 0.38, "effective_density_of_conduction_states_at_300_K_per_cm3": 5.8e+18, "conduction_bottom_at": "Γ", "distance_to_the_next_conduction_band_eV": 1.32, "hole_mass_mₑ": 0.63, "hole_masses_by_direction_mₑ": {"in the ab plane": 0.53, "along c": 1.0}, "hole_density_of_states_mass_mₑ": 0.6, "effective_density_of_valence_states_at_300_K_per_cm3": 1.2e+19, "valence_top_at": "Γ", "distance_to_the_next_valence_band_eV": 0.89}, "ground_state": {"method": "r²SCAN+rVV10", "program": "dft", "energy_above_hull_meV_per_atom": 34, "magnetic_order": "none"}, "run_times": {"this_property": ["r²SCAN+rVV10 single point with band energies, 4 runs (5 atoms, 64 k-points): from 7 s (bands at 88 k-points) to 18 s (bands at 169 k-points) on 4 vCPUs (Intel Xeon), summing to 47 s.", "r²SCAN+rVV10 single point with band energies, 2 runs (5 atoms, 64 k-points, bands at 320 k-points): 4 to 9 s each on 16 vCPUs.", "BoltzTraP2, band interpolation and Boltzmann transport (5 atoms, 2 bands, 356 irreducible k-points): 21 s on 4 vCPUs (AMD EPYC).", "Together these used 8.0 vCPU-minutes."]}}